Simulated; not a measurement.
{"formula": "UPuCl6", "space_group": "R-3", "property": "band gap", "method": {"name": "HSE06, without phonons or spin–orbit coupling", "program": "dft", "known_error": "We have no test on such magnets, and in our tests on four magnetic dioxides of actinides HSE06 missed the measured gap by 0.3 eV on average."}, "notes": ["The least direct gap is taken within one spin.", "Spin–orbit coupling, which is left out, splits a partly filled f shell, and may change this gap markedly.", "Coordinates of k are in the reciprocal axes of the conventional cell.", "The remaining notes are on the crystal's structure and ground state.", "A partly filled 5f shell has several states in r²SCAN, and a calculation can end in one that is up to 0.1 eV per atom above the lowest, with another gap and another ranking of the magnetic orders.", "The ground state's moments on uranium and plutonium are the spins alone, without the orbital moments that spin–orbit coupling brings. The real moments on uranium and plutonium, and their order, may be quite different, or they may vanish.", "r²SCAN puts the filled 5f levels of plutonium too high and the empty ones too low, so the real gap may be much wider than r²SCAN's, as it was by 1.5 to 2 eV in our tests of three dioxides.", "r²SCAN+U can choose the wrong magnetic order, or give one to a crystal that really has none."], "caution": "The crystal's structure or ground state is in some doubt; see the notes after the results.", "values": {"band_gap_eV": 1.66, "gap_type": "indirect", "valence_top_at": "zone-boundary point k = (0, 0.5, 1)", "conduction_bottom_at": "zone-boundary point k = (0.5, 0, 0.5)", "least_direct_gap_eV": 1.7, "least_direct_gap_at": "zone-boundary point k = (0.5, 0, 0.5)", "band_gap_with_spin_orbit_eV": null, "sizes_of_the_largest_moments_within_atomic_spheres_μB": {"Pu": 4.73, "U": 2.72}}, "structure": {"cell": {"a": 6.707, "c": 19.327}, "sites": [["U", "3a", 0, 0, 0], ["Pu", "3b", 0, 0, 0.5], ["Cl", "18f", -0.0039, 0.3313, 0.7499]], "relaxed_in": "r²SCAN+U (U = 1 eV on uranium)", "starting_structure": "a calculated one from the Alexandria database"}, "ground_state": {"method": "r²SCAN+U", "program": "dft", "energy_above_hull_meV_per_atom": 72, "band_gap_eV": 0.47, "band_gap_with_spin_orbit_eV": 0.44, "magnetic_order": "ferromagnetic"}, "notes_on_the_results": {"notes": ["Both edges belong to the majority spin.", "HSE06 with spin–orbit coupling isn't set up here for magnets. The change that the coupling makes in r²SCAN+U would leave a gap of 1.63 eV, but what it does to this partly filled shell there needn't hold in HSE06.", "The remaining notes are on the crystal's structure and ground state.", "In its magnetic order, a distortion strains the crystal by up to 0.5% and shifts atoms by up to 0.01 Å, which is averaged out in the structure that is given."]}, "run_times": {"this_property": ["HSE06 single point with band energies, 2 runs (8 atoms, 3×3×3 k-mesh, bands at 7 k-points, spin-polarised): 2.9 to 7.2 min each on 16 vCPUs (Intel Xeon).", "PBEsol+U single point, 2 runs (8 atoms, 12 k-points, spin-polarised): 6 to 60 s each on 4 vCPUs (AMD EPYC).", "PBEsol+U search for the lowest filling of the orbitals (8 atoms, 12 k-points, spin-polarised, light settings): 37 s on 4 vCPUs (AMD EPYC).", "Together these used 2.8 vCPU-hours."]}}